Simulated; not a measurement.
{"formula": "TaZn", "space_group": "Cmme", "property": "electric field gradients and quadrupole couplings", "method": {"name": "r²SCAN", "program": "dft", "known_error": "In our tests on 74 crystals, 83 quadrupole couplings of various elements lay typically 10% from the measured ones, and within 25% four times in five, though small ones can be far off."}, "notes": ["The gradients are for atoms at rest. Vzz is the tensor's principal value of largest size. A coupling is the size of eQVzz/h, for the isotope's tabulated quadrupole moment Q (Stone, IAEA, INDC(NDS)-0833, 2021).", "Spin–orbit coupling is left out, which can move the gradients at and beside Ta. In our tests it moved some heavy elements' by next to nothing, and Bi's in Bi₂Se₃ by over half."], "caution": "Some of these results are doubtful; see the notes after them.", "structure": {"cell": {"a": 3.63, "b": 4.217, "c": 8.4}, "sites": [["Ta", "4g", 0, 0.25, 0.1376], ["Zn", "4g", 0, 0.25, 0.6112]], "relaxed_in": "r²SCAN", "starting_structure": "a calculated one from the Alexandria database"}, "values": {"sites": {"Ta": {"Vzz_1e21_V_per_m2": 6.19, "asymmetry": 0.63, "isotope": "181Ta", "quadrupole_coupling_size_MHz": 475, "highest_NQR_line_MHz": 97.5}, "Zn": {"Vzz_1e21_V_per_m2": -3.13, "asymmetry": 0.26, "Vzz_axis": "along c", "isotope": "67Zn", "quadrupole_coupling_size_MHz": 9.25, "highest_NQR_line_MHz": 2.74}}}, "ground_state": {"method": "r²SCAN", "program": "dft", "energy_above_hull_meV_per_atom": 119, "magnetic_order": "none"}, "notes_on_the_results": {"notes": ["At Ta, a coarser mesh of k-points may change the gradient by up to a quarter, or by 0.04 × 10²¹ V/m² where it is small."]}, "run_times": {"this_property": ["r²SCAN single point with electric field gradients, 2 runs (4 atoms): 16 s (6,300 k-points) and 20 s (16,000 k-points) on 16 vCPUs."]}}